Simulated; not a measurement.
{"formula": "ErCu2In", "space_group": "Fm-3m", "property": "plasma frequency and Fermi velocity", "method": {"name": "r²SCAN", "program": "Our DFT code and BoltzTraP2 26.3.1", "known_error": "In our tests on 28 metals, its plasma frequencies missed the measured ones by 13% in the median and were mostly too high, most of all in the magnets Fe and FeSn, at 1.7 and 2.6 times the measured."}, "notes": ["BoltzTraP2 interpolated the bands from 256 irreducible k-points. The sums over the Fermi surface are at 300 K, without spin–orbit coupling. The plasma frequency is Drude's, unscreened. All electrons are taken to have one mean free path λ, which isn't calculated. Correlations that make electrons heavier are left out.", "The remaining notes are on the crystal's structure and ground state.", "Er is calculated as trivalent, with its 4f electrons held in the core, so their moment and levels are left out. Its PAW file is pslibrary's, regenerated with an added f projector that was set by agreement with VASP."], "structure": {"cell": {"a": 6.533}, "sites": [["Er", "4a", 0, 0, 0], ["Cu", "8c", 0.25, 0.25, 0.25], ["In", "4b", 0.5, 0.5, 0.5]], "relaxed_in": "r²SCAN", "starting_structure": "a measured one from the Crystallography Open Database"}, "values": {"plasma_frequency_eV": 5.23, "rms_fermi_velocity_1e5_m_per_s": 7.43, "resistivity_times_mean_free_path_1e-16_ohm_m2": 14.1}, "ground_state": {"method": "r²SCAN", "program": "our DFT code", "energy_above_hull_meV_per_atom": 32, "magnetic_order_without_4f_moments": "none"}, "notes_on_the_results": {"notes": ["On their own k-mesh, these sums have 0.33 states per eV and atom at the Fermi level."]}, "run_times": {"this_property": ["Our DFT code, r²SCAN single point with band energies, 5 runs (4 atoms, 9×9×9 k-mesh): from 6 s (bands at 45 k-points) to 13 s (bands at 320 k-points) on 4 vCPUs (AMD EPYC), summing to 48 s.", "BoltzTraP2, band interpolation and Boltzmann transport, 3 runs (4 atoms, 4 bands): from 7 s (104 irreducible k-points) to 10 s (256 irreducible k-points) on 4 vCPUs (Intel Xeon), summing to 25 s.", "Together these used 4.9 vCPU-minutes."]}}